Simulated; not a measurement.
{"property": "migration barrier of a dopant or an impurity", "host": "HfO2", "host_structure": "monoclinic", "guest": "La", "defect": "interstitial La", "charge": 3, "unpaired_electrons": 0, "choice_of_charge": "Only this charge was tried. It needn't be the stable one at a given Fermi level.", "definition": "The highest point of the lowest path that was found on which the guest can travel without end in at least one direction, counted from the defect's lowest form (a form is a relaxed local minimum), at a fixed charge and spin. As for diffusion in equilibrium, the path needn't pass through that form, though a guest that starts there has to get out of it first. The guest may take a host atom's site while that atom stays beside it (within 3.3 Å for the lowest form, unless the path has a lower one, and about 4.7 Å on the way, or 0.3 Å more in the larger cell). It leaves out the energy to form the defect, and any trapping at others.", "method": "Plane-wave PAW DFT in our DFT code, on the host's r²SCAN lattice, with the supercell fixed and all atoms free. Forms were relaxed from many starts and joined by climbing-image elastic bands, in r²SCAN at 420 eV, in 96 sites with one mean-value k-point. The search then went on from its low forms and hops in 240 sites with the Γ point. In all it took 231 relaxations and 141 bands in r²SCAN. r²SCAN's barrier is from single points on the deciding structures, at 520 eV with one mean-value k-point. HSE06's adds to each of those the change from r²SCAN to HSE06 in the 96-site cell, where both relaxed the forms and the bands. HSE06 had no search of its own. The barrier has no spin polarisation. Single points at 420 eV, with the searches' k-points, then tested the lowest form and the highest saddle against r²SCAN's triplet and, if that lay under 2.5 eV above, against a start with opposite spins. Warnings about magnetism can come from those. A charged cell has a uniform background, and no correction, which would nearly cancel in a barrier. There is no zero-point, thermal, spin–orbit or added dispersion term.", "known_errors": "Against measured barriers of interstitials, r²SCAN missed 13 in covalent semiconductors, mostly silicon, by 0.11 eV on average (at worst 0.75 too low); 5 of H, Li and He in TiO₂, SnO₂ and In₂O₃ by 0.42 eV on average (at worst 1.15 too low); and 10 loosely measured ones, most in nitrides, by 0.43 eV on average (at worst 1.15 too low). HSE06 did about as well. None was of a halogen or in HfO₂, ZrO₂ or Al₂O₃, and a measured barrier can include trapping or be along a harder direction. The search can miss a lower form or path. A second one, with other random starts and twice the effort, moved 3 of 97 barriers by over 0.1 eV. VASP, on the same structures, came within 0.02 eV of 18 r²SCAN barriers of closed-shell defects in hosts with a gap, on average, and 0.11 at worst.", "doubts": ["Some of these results are doubtful; see the notes after them."], "migration_barrier_eV": {"r2SCAN": 2.03, "HSE06": 2.12}, "r2SCAN_barrier_is_for_travel": "along [1 1 0]", "directions": {"about": "These are r²SCAN's as relaxed, and those by extent count from form A. Directions and planes are in the conventional cell, and stand for their equivalents, which together may span more dimensions than one path does. All but the lowest had a lighter search, and so are upper bounds.", "r2SCAN_barriers_by_extent_of_travel_eV": {"along [1 1 0]": 2.03, "in all three dimensions": 2.79}, "if_it_never_rests_on_a_host_site": {"r2SCAN_barrier_eV": 1.58, "from_a_form_whose_r2SCAN_energy_is_eV": 0.45, "which_is": "La 0.6 Å from a site of Hf, with a displaced Hf atom 2.7 Å from it. Nearest to the guest are 3 O at 2.18 to 2.23 Å, 4 O at 2.46 to 2.56 Å and 1 Hf at 2.69 Å."}}, "path": {"about": "Structures and energies here are r²SCAN's as relaxed, before the final single points, and energies count from form A. A letter stands for all of a form's copies by symmetry, and a hop may be taken either way. Up to five of the lowest forms are listed, with those on the path. Other atoms than those named may lie well off their sites.", "forms": {"A": {"r2SCAN_energy_eV": 0.0, "is": "La 0.3 Å from a site of Hf, with a displaced Hf atom 3.1 Å from it. Nearest to the guest are 7 O at 2.19 to 2.54 Å."}, "B": {"r2SCAN_energy_eV": 0.17, "is": "La on a site of Hf, with a displaced Hf atom 3.3 Å from it. Nearest to the guest are 7 O at 2.17 to 2.58 Å."}, "C": {"r2SCAN_energy_eV": 0.32, "is": "La on a site of Hf, with a displaced Hf atom 3.0 Å from it. Nearest to the guest are 7 O at 2.16 to 2.61 Å."}, "D": {"r2SCAN_energy_eV": 0.45, "is": "La 0.6 Å from a site of Hf, with a displaced Hf atom 2.7 Å from it. Nearest to the guest are 3 O at 2.18 to 2.23 Å, 4 O at 2.46 to 2.56 Å and 1 Hf at 2.69 Å."}, "E": {"r2SCAN_energy_eV": 0.46, "is": "La 0.4 Å from a site of Hf, with a displaced Hf atom 3.0 Å from it. Nearest to the guest are 7 O at 2.25 to 2.46 Å."}, "F": {"r2SCAN_energy_eV": 1.06, "is": "La between the sites. Nearest to the guest are 5 O at 2.17 to 2.32 Å, 2 O at 2.64 to 2.69 Å and 1 Hf at 2.71 Å."}, "G": {"r2SCAN_energy_eV": 1.3, "is": "La between the sites. Nearest to the guest are 6 O at 2.12 to 2.61 Å."}, "H": {"r2SCAN_energy_eV": 1.4, "is": "La between the sites, with a displaced Hf atom 2.9 Å from it. Nearest to the guest are 3 O at 2.14 to 2.31 Å and 3 O at 2.53 to 2.62 Å."}}, "hops": [{"hop": 1, "between": ["D", "G"], "largest_moves": "La by 2.1 Å", "r2SCAN_energies_along_it_eV": [0.45, 0.66, 1.41, 1.95, 1.53, 1.3]}, {"hop": 2, "between": ["G", "F"], "largest_moves": "Hf by 1.7 Å and La by 0.7 Å", "r2SCAN_energies_along_it_eV": [1.3, 1.7, 2.03, 1.98, 1.38, 1.06], "is_the_highest": true}, {"hop": 3, "between": ["F", "F"], "largest_moves": "La by 1.2 Å", "r2SCAN_energies_along_it_eV": [1.06, 1.22, 1.45, 1.22, 1.06]}, {"hop": 4, "between": ["D", "H"], "largest_moves": "Hf by 1.2 Å and La by 0.6 Å", "r2SCAN_energies_along_it_eV": [0.45, 0.65, 1.39, 1.72, 1.42, 1.4]}, {"hop": 5, "between": ["H", "H"], "largest_moves": "La by 1.1 Å", "r2SCAN_energies_along_it_eV": [1.4, 1.49, 1.64, 1.49, 1.4]}], "a_sequence_of_hops_that_repeats": [1, 2, 3, 2, 1, 4, 5, 4], "at_the_highest_saddle": "Nearest to the guest are 6 O at 2.18 to 2.50 Å and 1 Hf at 2.68 Å.", "r2SCAN_top_of_the_lowest_path_found_that_passes_through_A_as_relaxed_eV": 3.09}, "r2SCAN_as_relaxed_by_sites_in_the_supercell_eV": {"96": 2.08, "240": 2.03, "96, for the larger cell's form and saddle": 2.02}, "structures": {"about": "The cells are the host's r²SCAN ones. The atoms are those within 4.5 Å of the guest, in Å from it, as r²SCAN relaxed them. The saddle needn't lie beside the lowest form.", "space_group": "P2_1/c (14)", "conventional_cell_ang": [[5.114, 0.0, 0.0], [0.0, 5.182, 0.0], [-0.871, 0.0, 5.223]], "supercell_ang": [[-3.373, 10.363, -10.446], [3.373, 10.363, 10.446], [14.471, 0.0, 5.223]], "lowest_form": ["La 0.00 0.00 0.00", "O 2.04 0.68 0.41", "O -0.88 1.36 -1.52", "O -1.29 1.38 1.36", "O 1.35 -1.93 -0.63", "O -1.17 -1.40 -1.63", "O 0.82 -1.21 2.04", "O -1.55 -1.60 1.21", "Hf 0.62 -2.92 0.91", "Hf -2.36 2.36 -0.37", "Hf 2.52 0.09 2.32", "O 2.08 1.60 -2.22", "O 1.07 3.25 -0.57", "O -3.42 0.74 0.36", "Hf -1.87 0.13 -3.00", "O 1.21 1.54 2.95", "Hf -2.75 0.17 2.28", "Hf 0.42 -2.50 -2.55", "O 1.57 -0.97 -3.19", "Hf -2.34 -2.87 -0.34", "Hf 2.90 2.31 -0.35", "Hf 0.38 2.73 -2.55", "Hf -0.48 2.74 2.73", "O -0.49 -3.87 -0.97", "O 3.56 -1.51 1.08", "Hf -0.76 -2.42 3.14", "O -0.24 1.23 -3.97", "O -3.13 1.59 -2.25", "O -1.63 3.81 1.05", "O -1.19 3.90 -1.55", "Hf 3.22 -2.92 -0.49", "O -1.56 1.17 3.95", "O -1.02 -4.02 1.48", "O -3.98 -1.81 -0.64", "Hf 3.29 0.13 -2.96", "O -0.72 -1.45 -4.18"], "highest_saddle": ["La 0.00 0.00 0.00", "O 0.92 0.82 -1.80", "O 0.06 1.47 1.66", "O 1.12 -1.96 -0.50", "O -2.29 0.75 0.40", "O -1.69 -1.67 0.56", "O 0.62 -1.16 2.13", "Hf -1.32 -0.17 2.32", "O -1.18 -1.49 -2.03", "O 2.80 0.88 0.21", "Hf 2.60 -0.59 -1.37", "Hf -0.11 2.63 -1.59", "O -1.53 1.17 -2.40", "Hf -2.96 -0.54 -1.15", "Hf -0.66 -3.18 -0.77", "O 1.15 3.21 -0.26", "Hf 1.81 2.51 1.58", "Hf -0.17 -0.12 -3.49", "Hf 1.86 -2.72 1.40", "O 1.58 -1.23 -3.09", "O 3.47 -1.60 0.37", "O 2.50 0.98 2.88", "O 0.14 -3.78 1.10", "O -1.65 3.61 0.28", "O -0.45 0.39 4.04", "O -2.74 1.07 3.00", "Hf -3.19 2.47 1.33", "O -2.26 -1.70 3.19", "Hf 1.41 -0.55 4.06", "O 3.45 0.99 -2.46", "Hf 4.06 -0.12 1.85"]}, "notes_on_the_results": {"doubts": ["In r²SCAN a form with the displaced host atom further from the guest, or the host further rearranged, lies up to 0.1 eV below the lowest compact form. It isn't the zero here, so the barrier may be too low by that much, or the defect may break up before it travels."]}, "warnings_in_any_run_including_those_set_aside": {"cutoff_below_recommended": "The cutoff of 420 eV is below the recommended 500 eV.", "changed_orbitals": "An atom's p, d or f electrons moved to other orbitals or atoms between two SCF runs.", "neb_end_point": "The first end point is at least 0.940 eV higher than another geometry on the same side of the energy maximum, so the barrier from this end point is underestimated.", "lost_moment": "An atom or the cell lost its initial magnetic moment."}, "run_times": ["a first look at one charge, with several r²SCAN relaxations side by side, in our DFT code (97 atoms): 326 s on 16 vCPUs (AMD EPYC).", "a stretch of the search, which is many r²SCAN relaxations and elastic bands, in our DFT code, 7 runs (97 to 241 atoms): 496 to 6,529 s each on 16 vCPUs (AMD EPYC).", "r²SCAN single point, in our DFT code, 2 runs (97 atoms): 31 to 37 s each on 16 vCPUs (AMD EPYC).", "r²SCAN single point, at the higher cutoff and on the finer mesh, in our DFT code, 4 runs (241 atoms): 120 to 141 s each on 16 vCPUs (AMD EPYC).", "relaxations in r²SCAN and then in HSE06, in our DFT code, 2 runs (97 atoms): 155 to 156 s each on 16 vCPUs (AMD EPYC).", "elastic bands in r²SCAN and then in HSE06, with their ends' relaxations, in our DFT code, 2 runs (97 atoms): 674 to 699 s each on 16 vCPUs (AMD EPYC).", "HSE06 single point, in our DFT code (97 atoms): 81 s on 16 vCPUs (AMD EPYC).", "r²SCAN single points that test a closed shell against spin-polarised states, in our DFT code, 3 runs (97 to 241 atoms): 86 to 325 s each on 16 vCPUs (AMD EPYC)."]}